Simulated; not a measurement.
{"formula": "LaNiZn", "space_group": "P-62m", "property": "surface energy and work function", "of": {"face": "(1 0 -1 0)", "terminations": ["half a plane of Zn, with Ni at 0.69 Å beneath it as cut", "half a plane of Zn, with LaNiZn at 1.40 Å beneath it as cut"]}, "method": {"name": "r²SCAN on a slab", "program": "dft", "known_error": "In our r²SCAN tests, work functions were 0.2 eV too low on average and up to 0.7 (37 faces of 16 crystals), and five elements' mean surface energies within 21% of measurement; compounds' are untested."}, "notes": ["The slab has no spin, so any moment that Ni would take up at the face is left out.", "The surface stress is rough: in our test on one face of a metal, it went from 0.8 to 1.9 N/m with the mesh and the thickness.", "The cut leaves half of one plane on each side, and a face that ends in a whole plane can have very different values.", "The cut breaks 17.7 La–Zn (3.25 to 3.28 Å), 10.6 La–Ni (2.92 to 3.04 Å), 10.6 Ni–Zn (2.53 to 2.90 Å), 7.1 La–La (3.76 Å) and 3.5 Zn–Zn (2.80 Å) bonds per nm², for the two new faces together.", "The slab's two sides differ, so its energy and stress are their means, and any pair of numbers is in the order of the terminations.", "The slab is bare and stoichiometric. A learned potential (PET-OMat) chose its cut and starting positions, from which r²SCAN relaxed it, with its middle held. A reconstruction may have been missed, and no other thickness was tried."], "structure": {"cell": {"a": 7.245, "c": 3.906}, "sites": [["La", "3f", 0.4189, 0, 0], ["Ni", "1a", 0, 0, 0], ["Ni", "2d", "1/3", "2/3", 0.5], ["Zn", "3g", 0.7771, 0, 0.5]], "relaxed_in": "r²SCAN", "starting_structure": "a calculated one from the Materials Project", "slab": {"atoms": 36, "thickness_A": 12.5, "surface_cell": {"a": 3.91, "b": 14.49, "gamma": 90.0}}}, "values": {"mean_surface_energy_J_per_m2": 1.08, "work_function_eV": [3.42, 3.2], "mean_tensile_surface_stress_averaged_over_directions_N_per_m": 0.6, "outer_atoms_move_out_from_slab_middle_A": [{"Zn": -0.25}, {"Zn": -0.25}]}, "ground_state": {"method": "r²SCAN", "program": "dft", "energy_above_hull_meV_per_atom": 7, "magnetic_order": "none"}, "notes_on_the_results": {"notes": ["Another cut of this face gives 1.09 J/m², as the mean of its two sides.", "Another cut of this face gives 1.24 J/m²."]}, "run_times": {"this_property": ["The learned potential PET-OMat, first guess at the structure, which DFT may not use (9 atoms): 6 s on 4 vCPUs (AMD EPYC).", "The learned potential PET-OMat, screening and relaxations of candidate slabs, 3 runs (at most 112 atoms): from 36 s (1 face) to 3.3 min (10 faces) on 16 vCPUs, summing to 4.8 min.", "r²SCAN relaxation in a fixed cell, 4 runs (cell with vacuum): from 46 s (27 atoms, 25 k-points, 5 steps) to 2.3 min (36 atoms, 30 k-points, 6 steps) on 16 vCPUs, summing to 5.2 min.", "r²SCAN relaxation in a fixed cell (72 atoms, 15 k-points, cell with vacuum, 5 steps): 13 s on one H100 GPU.", "r²SCAN relaxation in a fixed cell (18 atoms, 50 k-points, cell with vacuum, 5 steps): 2.9 min on 4 vCPUs (Intel Xeon 6975P-C).", "r²SCAN single point, 5 runs: from 52 s (9 atoms, 1,088 k-points) to 8.3 min (9 atoms, 1,225 k-points) on 4 vCPUs, summing to 19 min.", "r²SCAN single point, 6 runs: from 25 s (27 atoms, 64 k-points, cell with vacuum) to 5.5 min (72 atoms, 28 k-points, cell with vacuum) on 16 vCPUs, summing to 14 min.", "Together these used 7.9 vCPU-hours and 13 s of an H100.", "These runs were for 6 cuts of its faces together."]}}